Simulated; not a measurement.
{"formula": "Ba2CrNbO6", "space_group": "P6_3/mmc", "property": "surface energy and band edges", "of": {"face": "(0 0 0 1)", "terminations": ["half a plane of Cr, with Ba at 0.79 Å beneath it as cut", "half a plane of Cr, with BaO3 at 1.26 Å beneath it as cut"]}, "method": {"name": "r²SCAN+U (U = 1 eV on Cr) on a slab", "program": "dft"}, "notes": ["The cut leaves half of one plane on each side, and a face that ends in a whole plane can have very different values.", "The cut breaks 21.0 Ba–O (2.75 to 2.92 Å) and 10.5 Cr–O (1.96 to 2.05 Å) bonds per nm², for the two new faces together.", "The slab's two sides differ, so its energy and stress are their means, and any pair of numbers is in the order of the terminations.", "With a U, the d or f electrons at a face may have several states, and no other was sought.", "The slab is bare and stoichiometric. A learned potential (PET-OMat) chose its cut.", "The remaining notes are on the crystal's structure and ground state.", "In our tests on oxides, the gap in r²SCAN with a U missed measured ones by 0.5 eV on average, and was about as often too wide as too narrow.", "r²SCAN+U can choose the wrong magnetic order, or give one to a crystal that really has none."], "caution": "Some of these results are doubtful; see the notes after them.", "structure": {"cell": {"a": 5.749, "c": 18.842}, "sites": [["Ba", "2a", 0, 0, 0], ["Ba", "2c", "1/3", "2/3", 0.25], ["Ba", "4f", "1/3", "2/3", 0.6409], ["Cr", "4e", 0, 0, 0.183], ["Nb", "4f", "1/3", "2/3", 0.0644], ["O", "6g", 0.5, 0, 0], ["O", "6h", 0.8496, 0.6992, 0.25], ["O", "12k", 0.1696, 0.3392, 0.1212]], "relaxed_in": "r²SCAN+U (U = 1 eV on Cr)", "starting_structure": "a calculated one from the Materials Project", "slab": {"atoms": 160, "thickness_A": 37.7, "surface_cell": {"a": 5.75, "b": 9.96, "gamma": 90.0}}}, "values": {"mean_surface_energy_J_per_m2": null, "ionisation_energy_eV": null, "electron_affinity_eV": null}, "ground_state": {"method": "r²SCAN+U", "program": "dft", "energy_above_hull_meV_per_atom": 0, "magnetic_order": "antiferromagnetic"}, "notes_on_the_results": {"notes": ["As cut, the slab has an electric field inside, from a polar cut or from charge that passes between its sides, and it wasn't relaxed. Another termination of this face needn't have one. Such a field tilts a slab's levels, and makes its energy depend on its thickness. So its figures are unreliable, and none is given as a value."], "on_the_method": {"known_error": "None applies, since it gives no value."}}, "run_times": {"this_property": ["The learned potential PET-OMat, first guess at the structure, which DFT may not use (80 atoms): 21 s on 4 vCPUs (AMD EPYC).", "The learned potential PET-OMat, screening and relaxations of candidate slabs, 9 runs: from 8 s (at most 96 atoms) to 7.4 min (at most 200 atoms, 4 faces) on 16 vCPUs, summing to 22 min.", "r²SCAN+U relaxation in a fixed cell, 6 runs (spin-polarised, cell with vacuum): from 4.6 min (160 atoms, 2 k-points, 8 steps) to 11 min (240 atoms, 2 k-points, 9 steps) on 16 vCPUs (AMD EPYC), summing to 44 min.", "r²SCAN+U relaxation in a fixed cell, 2 runs (240 atoms, spin-polarised, cell with vacuum): 3.9 min (3 k-points, 5 steps) and 13 min (8 k-points, 9 steps) on 32 vCPUs (AMD EPYC).", "r²SCAN+U single point, 21 runs (spin-polarised): from 27 s (80 atoms, 12 k-points) to 16 min (160 atoms, 12 k-points, cell with vacuum) on 16 vCPUs (AMD EPYC), summing to 2.0 h.", "r²SCAN+U single point, 5 runs (spin-polarised, cell with vacuum): from 8.2 min (240 atoms, 10 k-points) to 57 min (160 atoms, 60 k-points) on 32 vCPUs, summing to 2.6 h.", "r²SCAN+U single point with band energies, 3 runs (spin-polarised): from 21 s (80 atoms, 6 k-points, bands at 1 k-point) to 25 min (240 atoms, 8 k-points, bands at 13 k-points, cell with vacuum) on 16 vCPUs (AMD EPYC), summing to 26 min.", "r²SCAN+U single point with band energies, 3 runs (240 atoms, spin-polarised, cell with vacuum): from 13 min (6 k-points, bands at 9 k-points) to 18 min (10 k-points, bands at 13 k-points) on 32 vCPUs (AMD EPYC), summing to 48 min.", "HSE06 single point with band energies (80 atoms, 6 k-points, bands at 3 k-points, spin-polarised): 1.8 min on 32 vCPUs (AMD EPYC).", "HSE06 single point, 3 runs (160 atoms, 3 k-points, spin-polarised, cell with vacuum): 9.6 to 15 min each on 32 vCPUs (Intel Xeon), summing to 35 min.", "HSE06 single point (160 atoms, 2 k-points, spin-polarised, cell with vacuum): 19 min on 16 vCPUs (AMD EPYC).", "Together these used 200 vCPU-hours.", "These runs were for 7 cuts of its faces together."]}}